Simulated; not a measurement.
{"formula": "Cu3PSe2S2", "space_group": "Pmn2_1", "property": "surface energy and band edges", "of": {"face": "(1 1 0)", "termination": "Cu, with Se at 0.14 Å beneath it as cut"}, "method": {"name": "r²SCAN on a slab, with HSE06 for the band edges that are marked so", "program": "dft", "known_error": "In our tests on ten faces, ionisation energies were on average 0.4 eV off in HSE06 and 0.8 in r²SCAN, and up to 1.1 and 1.7 too low (MgO), and seven faces' affinities 0.3 and 0.4 eV off on average, and up to 0.9 and 1.2; the surface energy is untested."}, "notes": ["The cut breaks 6.5 Cu–S (2.27 to 2.32 Å) and 3.3 Cu–Se (2.42 Å) bonds per nm², for the two new faces together.", "The slab is bare and stoichiometric. A learned potential (PET-OMat) chose its cut and starting positions, from which r²SCAN relaxed it, with its middle held. A reconstruction may have been missed.", "The remaining notes are on the crystal's structure and ground state.", "r²SCAN puts Cu's and Ag's filled d levels too high, so such a compound's gap is typically 0.6 to 1.1 eV too narrow, and can close."], "structure": {"cell": {"a": 7.371, "b": 6.509, "c": 6.238}, "sites": [["Cu", "2a", 0, 0.1721, 0], ["Cu", "4b", 0.2476, 0.3406, 0.4621], ["P", "2a", 0, 0.8188, 0.492], ["Se", "2a", 0, 0.1435, 0.6127], ["Se", "2a", 0, 0.8241, 0.1311], ["S", "4b", 0.2348, 0.6623, 0.6016]], "relaxed_in": "r²SCAN", "starting_structure": "a calculated one from the Materials Project", "slab": {"atoms": 80, "thickness_A": 24.4, "surface_cell": {"a": 6.24, "b": 9.83, "gamma": 90.0}}}, "values": {"surface_energy_J_per_m2": 0.2, "ionisation_energy_eV": 4.78, "electron_affinity_eV": 3.97, "ionisation_energy_hse06_eV": 5.26, "electron_affinity_hse06_eV": 3.68, "gap_at_face_eV": 0.81, "tensile_surface_stress_averaged_over_directions_N_per_m": -0.5, "outer_atoms_move_out_from_slab_middle_A": {"Cu": -0.76}}, "ground_state": {"method": "r²SCAN", "program": "dft", "energy_above_hull_meV_per_atom": 19, "magnetic_order": "none"}, "run_times": {"this_property": ["The learned potential PET-OMat, first guess at the structure, which DFT may not use (16 atoms): 7 s on 4 vCPUs (AMD EPYC).", "The learned potential PET-OMat, screening and relaxations of candidate slabs, 3 runs (at most 128 atoms): from 42 s (1 face) to 6.1 min (14 faces) on 16 vCPUs, summing to 8.8 min.", "r²SCAN relaxation in a fixed cell, 9 runs (cell with vacuum): from 27 s (32 atoms, 12 k-points, 6 steps) to 2.5 min (48 atoms, 36 k-points, 7 steps) on 16 vCPUs (AMD EPYC), summing to 10 min.", "r²SCAN single point, 16 runs: from 18 s (48 atoms, 6 k-points, cell with vacuum) to 6.5 min (96 atoms, 45 k-points, cell with vacuum) on 16 vCPUs (AMD EPYC), summing to 22 min.", "r²SCAN single point, 6 runs: from 29 s (16 atoms, 5×5×5 k-mesh) to 65 s (32 atoms, 20 k-points, cell with vacuum) on 4 vCPUs (AMD EPYC), summing to 3.9 min.", "r²SCAN single point with band energies, 3 runs (cell with vacuum): from 52 s (48 atoms, 20 k-points, bands at 16 k-points) to 2.3 min (80 atoms, 15 k-points, bands at 14 k-points) on 16 vCPUs (AMD EPYC), summing to 4.7 min.", "r²SCAN single point with band energies, 2 runs (16 atoms, bands at 1 k-point): 20 s (54 k-points) and 22 s (64 k-points) on 4 vCPUs (AMD EPYC).", "HSE06 single point with band energies (16 atoms, 54 k-points, bands at 3 k-points): 57 s on 16 vCPUs (AMD EPYC).", "HSE06 single point, 4 runs (cell with vacuum): from 79 s (32 atoms, 9 k-points) to 3.7 min (32 atoms, 16 k-points) on 16 vCPUs (AMD EPYC), summing to 8.8 min.", "Together these used 15 vCPU-hours.", "These runs were for 5 cuts of its faces together."]}}